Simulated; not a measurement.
{"series": "Mo adatoms at steps of Ag", "what_changes": "the step", "about": "These values are gathered from the members' own records, and the series may have further members that aren't given here. A pair of members is compared in the methods that have both. The methods disagree on it if two put it in opposite orders, each by more than any stated margin, and it's otherwise too close to tell if one is within that margin. Signs are counted likewise. A percentage is null where the mean size is within the margin. Agreement between methods doesn't show that they're right.", "quantities": [{"quantity": "barrier for hopping along the step's foot, in eV", "methods_and_checks": ["Plane-wave PAW in the DFT code. Sites and paths were searched on a learned potential that was corrected to each member's first method, and were converged in every semilocal one, while any hybrid's values are single points. The steps lie only four to six rows apart, and wider terraces weren't tried. That, the slab's thinness and its k-mesh can each move a small value by a large part of itself. A barrier for hopping is the highest saddle on the lowest route that was found from the adatom's lowest site to a copy of it, less that site's energy. Against 5 measured barriers along steps, r²SCAN+rVV10's median error is 35% (0.27 eV), and against 10 measured Ehrlich–Schwoebel barriers it is 0.15 eV (120% of their mean size), with 0.68 eV the worst. PBEsol's are 39% and 136%, and RPBE's 30% and 98%. Always guessing the median measured value would err by 18% and 0.05 eV (44%), so both miss our marks. It was noticed afterwards that one measured descent probably counts from a trap at the step's brink. Counted so, r²SCAN+rVV10's median error falls to 0.10 eV (85%), which still misses. Real steps have kinks, at which descent can be easier."], "members": [{"member": "a B step (with a triangular microfacet) of Ag(111)", "note": "Its own record lists a doubt, and the adatom is only metastable on the surface.", "r²SCAN+rVV10": 0.273, "PBEsol": 0.32, "RPBE": 0.249}, {"member": "a close-packed step of Ag(100)", "note": "Its own record lists a doubt, and the adatom is only metastable on the surface.", "r²SCAN+rVV10": 0.294, "PBEsol": 0.391, "RPBE": 0.282}, {"member": "an A step (with a square microfacet) of Ag(111)", "note": "Its own record lists a doubt, and the adatom is only metastable on the surface.", "r²SCAN+rVV10": 0.262, "PBEsol": 0.368, "RPBE": 0.271}], "agreement": {"margin": 0.02, "all methods": {"on_each_member's_sign": {"agree": 3, "disagree": 0}, "on_each_pair's_order": {"agree": 1, "disagree": 0, "too_close_to_tell": 2}}, "PBEsol against r²SCAN+rVV10": {"on_each_member's_sign": {"agree": 3, "disagree": 0}, "on_each_pair's_order": {"agree": 2, "disagree": 0, "too_close_to_tell": 1}, "mean_difference": 0.0833, "mean_absolute_difference_as_percent_of_the_mean_size": 30.2, "mean_absolute_difference_in_changes_between_members_as_percent_of_their_mean_size": 184.4}, "RPBE against r²SCAN+rVV10": {"on_each_member's_sign": {"agree": 3, "disagree": 0}, "on_each_pair's_order": {"agree": 1, "disagree": 0, "too_close_to_tell": 2}, "mean_difference": -0.009, "mean_absolute_difference_as_percent_of_the_mean_size": 5.4, "mean_absolute_difference_in_changes_between_members_as_percent_of_their_mean_size": 103.1}}}, {"quantity": "Ehrlich–Schwoebel barrier, by a hop, in eV", "methods_and_checks": ["Plane-wave PAW in the DFT code. Sites and paths were searched on a learned potential that was corrected to each member's first method, and were converged in every semilocal one, while any hybrid's values are single points. The steps lie only four to six rows apart, and wider terraces weren't tried. That, the slab's thinness and its k-mesh can each move a small value by a large part of itself. An Ehrlich–Schwoebel barrier is the descent's saddle less that of the terrace's hop. Against 5 measured barriers along steps, r²SCAN+rVV10's median error is 35% (0.27 eV), and against 10 measured Ehrlich–Schwoebel barriers it is 0.15 eV (120% of their mean size), with 0.68 eV the worst. PBEsol's are 39% and 136%, and RPBE's 30% and 98%. Always guessing the median measured value would err by 18% and 0.05 eV (44%), so both miss our marks. It was noticed afterwards that one measured descent probably counts from a trap at the step's brink. Counted so, r²SCAN+rVV10's median error falls to 0.10 eV (85%), which still misses. Real steps have kinks, at which descent can be easier."], "members": [{"member": "a B step (with a triangular microfacet) of Ag(111)", "note": "Its own record lists a doubt, and the adatom is only metastable on the surface.", "r²SCAN+rVV10": 0.424, "PBEsol": 0.513, "RPBE": 0.344}, {"member": "a close-packed step of Ag(100)", "note": "Its own record lists a doubt, and the adatom is only metastable on the surface.", "r²SCAN+rVV10": 0.314, "PBEsol": 0.345, "RPBE": 0.203}, {"member": "an A step (with a square microfacet) of Ag(111)", "note": "Its own record lists a doubt, and the adatom is only metastable on the surface.", "r²SCAN+rVV10": 0.455, "PBEsol": 0.566, "RPBE": 0.381}], "agreement": {"margin": 0.02, "all methods": {"on_each_member's_sign": {"agree": 3, "disagree": 0}, "on_each_pair's_order": {"agree": 3, "disagree": 0}}, "PBEsol against r²SCAN+rVV10": {"on_each_member's_sign": {"agree": 3, "disagree": 0}, "on_each_pair's_order": {"agree": 3, "disagree": 0}, "mean_difference": 0.077, "mean_absolute_difference_as_percent_of_the_mean_size": 19.4, "mean_absolute_difference_in_changes_between_members_as_percent_of_their_mean_size": 56.7}, "RPBE against r²SCAN+rVV10": {"on_each_member's_sign": {"agree": 3, "disagree": 0}, "on_each_pair's_order": {"agree": 3, "disagree": 0}, "mean_difference": -0.0883, "mean_absolute_difference_as_percent_of_the_mean_size": 22.2, "mean_absolute_difference_in_changes_between_members_as_percent_of_their_mean_size": 26.2}}}, {"quantity": "Ehrlich–Schwoebel barrier, by exchange, in eV", "methods_and_checks": ["Plane-wave PAW in the DFT code. Sites and paths were searched on a learned potential that was corrected to each member's first method, and were converged in every semilocal one, while any hybrid's values are single points. The steps lie only four to six rows apart, and wider terraces weren't tried. That, the slab's thinness and its k-mesh can each move a small value by a large part of itself. An Ehrlich–Schwoebel barrier is the descent's saddle less that of the terrace's hop. Against 5 measured barriers along steps, r²SCAN+rVV10's median error is 35% (0.27 eV), and against 10 measured Ehrlich–Schwoebel barriers it is 0.15 eV (120% of their mean size), with 0.68 eV the worst. PBEsol's are 39% and 136%, and RPBE's 30% and 98%. Always guessing the median measured value would err by 18% and 0.05 eV (44%), so both miss our marks. It was noticed afterwards that one measured descent probably counts from a trap at the step's brink. Counted so, r²SCAN+rVV10's median error falls to 0.10 eV (85%), which still misses. Real steps have kinks, at which descent can be easier."], "members": [{"member": "a B step (with a triangular microfacet) of Ag(111)", "note": "Its own record lists a doubt, and the adatom is only metastable on the surface.", "r²SCAN+rVV10": 0.112, "PBEsol": 0.057, "RPBE": 0.034}, {"member": "a close-packed step of Ag(100)", "note": "Its own record lists a doubt, and the adatom is only metastable on the surface.", "r²SCAN+rVV10": 0.057, "PBEsol": -0.157, "RPBE": -0.108}, {"member": "an A step (with a square microfacet) of Ag(111)", "note": "Its own record lists a doubt, and the adatom is only metastable on the surface.", "r²SCAN+rVV10": 0.263, "PBEsol": 0.187, "RPBE": 0.13}], "agreement": {"margin": 0.02, "all methods": {"on_each_member's_sign": {"agree": 2, "disagree": 1}, "on_each_pair's_order": {"agree": 3, "disagree": 0}}, "PBEsol against r²SCAN+rVV10": {"on_each_member's_sign": {"agree": 2, "disagree": 1}, "on_each_pair's_order": {"agree": 3, "disagree": 0}, "mean_difference": -0.115, "mean_absolute_difference_as_percent_of_the_mean_size": 79.9, "mean_absolute_difference_in_changes_between_members_as_percent_of_their_mean_size": 77.2}, "RPBE against r²SCAN+rVV10": {"on_each_member's_sign": {"agree": 2, "disagree": 1}, "on_each_pair's_order": {"agree": 3, "disagree": 0}, "mean_difference": -0.125, "mean_absolute_difference_as_percent_of_the_mean_size": 87.0, "mean_absolute_difference_in_changes_between_members_as_percent_of_their_mean_size": 42.2}}}, {"quantity": "energy at the step's foot, from the terrace, in eV", "methods_and_checks": ["Plane-wave PAW in the DFT code. Sites and paths were searched on a learned potential that was corrected to each member's first method, and were converged in every semilocal one, while any hybrid's values are single points. The steps lie only four to six rows apart, and wider terraces weren't tried. That, the slab's thinness and its k-mesh can each move a small value by a large part of itself. It is negative where the step's foot binds the adatom more strongly than the terrace does. It wasn't checked against measurements."], "members": [{"member": "a B step (with a triangular microfacet) of Ag(111)", "note": "Its own record lists a doubt, and the adatom is only metastable on the surface.", "r²SCAN+rVV10": -0.678, "PBEsol": -0.821, "RPBE": -0.552}, {"member": "a close-packed step of Ag(100)", "note": "Its own record lists a doubt, and the adatom is only metastable on the surface.", "r²SCAN+rVV10": -0.449, "PBEsol": -0.516, "RPBE": -0.339}, {"member": "an A step (with a square microfacet) of Ag(111)", "note": "Its own record lists a doubt, and the adatom is only metastable on the surface.", "r²SCAN+rVV10": -0.677, "PBEsol": -0.828, "RPBE": -0.567}], "agreement": {"margin": 0.02, "all methods": {"on_each_member's_sign": {"agree": 3, "disagree": 0}, "on_each_pair's_order": {"agree": 2, "disagree": 0, "too_close_to_tell": 1}}, "PBEsol against r²SCAN+rVV10": {"on_each_member's_sign": {"agree": 3, "disagree": 0}, "on_each_pair's_order": {"agree": 2, "disagree": 0, "too_close_to_tell": 1}, "mean_difference": -0.12, "mean_absolute_difference_as_percent_of_the_mean_size": 20.0, "mean_absolute_difference_in_changes_between_members_as_percent_of_their_mean_size": 36.7}, "RPBE against r²SCAN+rVV10": {"on_each_member's_sign": {"agree": 3, "disagree": 0}, "on_each_pair's_order": {"agree": 2, "disagree": 0, "too_close_to_tell": 1}, "mean_difference": 0.115, "mean_absolute_difference_as_percent_of_the_mean_size": 19.2, "mean_absolute_difference_in_changes_between_members_as_percent_of_their_mean_size": 7.0}}}, {"quantity": "adsorption energy at the step's foot, in eV", "methods_and_checks": ["Plane-wave PAW in the DFT code. Sites and paths were searched on a learned potential that was corrected to each member's first method, and were converged in every semilocal one, while any hybrid's values are single points. The steps lie only four to six rows apart, and wider terraces weren't tried. That, the slab's thinness and its k-mesh can each move a small value by a large part of itself. An adsorption energy is from the clean slab and the free atom, and is negative where the atom binds. Against 26 measured adsorption energies of metal atoms, nearly all on metals, r²SCAN+rVV10's median error is 26% (0.53 eV; always guessing the measured median gives 15%), and it binds too strongly in 21. That misses our mark of 10%."], "members": [{"member": "a B step (with a triangular microfacet) of Ag(111)", "note": "Its own record lists a doubt, and the adatom is only metastable on the surface.", "r²SCAN+rVV10": -2.64, "PBEsol": -3.068, "RPBE": -2.033}, {"member": "a close-packed step of Ag(100)", "note": "Its own record lists a doubt, and the adatom is only metastable on the surface.", "r²SCAN+rVV10": -2.569, "PBEsol": -3.016, "RPBE": -1.946}, {"member": "an A step (with a square microfacet) of Ag(111)", "note": "Its own record lists a doubt, and the adatom is only metastable on the surface.", "r²SCAN+rVV10": -2.626, "PBEsol": -3.075, "RPBE": -2.028}], "agreement": {"margin": 0.02, "all methods": {"on_each_member's_sign": {"agree": 3, "disagree": 0}, "on_each_pair's_order": {"agree": 2, "disagree": 0, "too_close_to_tell": 1}}, "PBEsol against r²SCAN+rVV10": {"on_each_member's_sign": {"agree": 3, "disagree": 0}, "on_each_pair's_order": {"agree": 2, "disagree": 0, "too_close_to_tell": 1}, "mean_difference": -0.441, "mean_absolute_difference_as_percent_of_the_mean_size": 16.9, "mean_absolute_difference_in_changes_between_members_as_percent_of_their_mean_size": 29.6}, "RPBE against r²SCAN+rVV10": {"on_each_member's_sign": {"agree": 3, "disagree": 0}, "on_each_pair's_order": {"agree": 2, "disagree": 0, "too_close_to_tell": 1}, "mean_difference": 0.609, "mean_absolute_difference_as_percent_of_the_mean_size": 23.3, "mean_absolute_difference_in_changes_between_members_as_percent_of_their_mean_size": 35.2}}}]}